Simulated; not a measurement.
{"formula": "Ag2CoF5", "space_group": "Pbam", "property": "magnetic ground state among collinear orders", "method": {"name": "r²SCAN+U+rVV10 (U = 2.3 eV on Co)", "program": "dft", "known_error": "On oxides and halides with a U in our tests, it told rightly whether a magnet has a net moment or is an antiferromagnet in 158 of 184, missed measured ordered moments by 0.3 μB on average, and gave an order to 10 of 11 that really have none. Its competing phases and elements may have used one too. Put on one zero, their energies agreed within 0.13 meV per atom in nine of ten, but about one magnetic run in fifty ended in another state."}, "notes": ["The moments are spins alone, and a site's is that within a sphere whose radius is about 0.4 of its atom's shortest bond.", "A label such as F1 counts that element's sites, in the structure's order."], "caution": "Some of these results are doubtful; see the notes after them.", "structure": {"cell": {"a": 6.363, "b": 9.529, "c": 3.18}, "sites": [["Ag", "4g", 0.0279, 0.3287, 0], ["Co", "2b", 0, 0, 0.5], ["F", "2d", 0, 0.5, 0.5], ["F", "4g", 0.1586, 0.0787, 0], ["F", "4h", 0.151, 0.8177, 0.5]], "relaxed_in": "r²SCAN+U+rVV10 (U = 2.3 eV on Co)", "starting_structure": "a calculated one from the Alexandria database"}, "values": {"magnetic_order": "ferromagnetic", "kind_of_order_is_decided_in_this_method": true, "net_moment_μB_per_formula_unit": 4.0, "magnetisation_T": 0.48, "site_moments_μB": {"Ag": 0.25, "Co": 2.79, "F1": 0.16, "F2": 0.08, "F3": 0.09}, "spin_polarisation_at_fermi_level_percent": -100, "whole_band_gap_of_the_insulating_spin_eV": 2.63, "list_of_orders": [{"order": "parallel spins", "energy_meV_per_magnetic_atom": 0}, {"order": "spins opposed in none of the Co–Co pairs at 3.18 Å and half at 5.73 Å", "energy_meV_per_magnetic_atom": 8.2}, {"order": "spins opposed in none of the Co–Co pairs at 3.18 Å and all at 5.73 Å", "energy_meV_per_magnetic_atom": 13.6}, {"order": "spins opposed in all of the Co–Co pairs at 3.18 Å and none at 5.73 Å", "energy_meV_per_magnetic_atom": 16.1}]}, "ground_state": {"method": "r²SCAN+U+rVV10", "program": "dft", "energy_above_hull_meV_per_atom": 21}, "notes_on_the_results": {"notes": ["By their coarse meshes of k-points, the list's energies can be several meV off.", "The polarisation is averaged over about 0.1 eV, and is negative since it favours the minority spin.", "The pairs that F bridges at over 140° are Ag–F–Ag at 4.57 Å (180°) and 4.74 Å (143°).", "This is the lowest state found from 32 collinear starts. The list's distances and energies, per Co, are from rougher runs with fewer k-points, on the structure relaxed from parallel spins. With the two compared states relaxed and with the full k-points, the best other state lies 6.4 meV per Co higher. The list leaves out further states, from +18.8 up.", "The electrons with a U may settle in several states, and this is the lowest that a search found in this cell.", "It is a half-metal, with its gap in the majority spin.", "The crystal comes out as a metal with its U, which suits insulators: a U favours moments, and an order of charges or orbitals that would open a gap can be missed."]}}